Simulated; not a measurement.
{"series": "Capture at the levels of C_i–C_i in 4H-SiC", "what_changes": "the charge", "about": "These values are gathered from the members' own records, and the series may have further members that aren't given here. A pair of members is compared in the methods that have both. The methods disagree on it if two put it in opposite orders, each by more than any stated margin, and it's otherwise too close to tell if one is within that margin. Signs are counted likewise. A percentage is null where the mean size is within the margin. Agreement between methods doesn't show that they're right.", "quantities": [{"quantity": "the level above the valence band, in eV", "methods_and_checks": ["DFT, in supercells of 120 to 224 sites, with the screened hybrid HSE06, r²SCAN with 1/ε∞ of exact exchange (DD-r²SCAN), the middle-range hybrid HISS and plain r²SCAN. Each has its own band edges and its own curves, along the line between the two charges' minima. A small v is a vacancy. HSE06's levels passed their lab check, missing 55 measured ones, mostly in Si, Ge and GaN, by 0.13 eV on average (10% of the gap), while HISS's and r²SCAN's failed it. HSE06's differences within a host missed by 0.14 eV, nearly their own mean size, its only three in oxides were about 0.4 eV too shallow, and no gate oxide or silicon nitride was checked."], "members": [{"member": "(+2/+1)", "HSE06": 0.33, "DD-r²SCAN": 0.44, "HISS": 0.46, "r²SCAN": 0.06}, {"member": "(+1/0)", "HSE06": 0.73, "DD-r²SCAN": 0.91, "HISS": 0.87, "r²SCAN": 0.52}], "agreement": {"margin": 0.03, "all methods": {"on_each_member's_sign": {"disagree": 0}, "on_each_pair's_order": {"disagree": 0}}, "DD-r²SCAN against HSE06": {"on_each_member's_sign": {"disagree": 0}, "on_each_pair's_order": {"disagree": 0}, "mean_difference": 0.145, "mean_absolute_difference_as_percent_of_the_mean_size": 27.4, "mean_absolute_difference_in_changes_between_members_as_percent_of_their_mean_size": 17.5}, "HISS against HSE06": {"on_each_member's_sign": {"disagree": 0}, "on_each_pair's_order": {"disagree": 0}, "mean_difference": 0.135, "mean_absolute_difference_as_percent_of_the_mean_size": 25.5, "mean_absolute_difference_in_changes_between_members_as_percent_of_their_mean_size": 2.5}, "r²SCAN against HSE06": {"on_each_member's_sign": {"disagree": 0}, "on_each_pair's_order": {"disagree": 0}, "mean_difference": -0.24, "mean_absolute_difference_as_percent_of_the_mean_size": 45.3, "mean_absolute_difference_in_changes_between_members_as_percent_of_their_mean_size": 15.0}}}, {"quantity": "the mean of the two charges' relaxation energies, in eV", "methods_and_checks": ["DFT, in supercells of 120 to 224 sites, with the screened hybrid HSE06, r²SCAN with 1/ε∞ of exact exchange (DD-r²SCAN), the middle-range hybrid HISS and plain r²SCAN. Each has its own band edges and its own curves, along the line between the two charges' minima. A small v is a vacancy. These missed their lab check: 20 in HSE06, mostly in GaN, were too large by 0.17 eV on average (53% of their mean), as an offset and not a factor, though changes within a host were good to 28%."], "members": [{"member": "(+2/+1)", "HSE06": 0.57, "DD-r²SCAN": 0.55, "HISS": 0.69, "r²SCAN": 0.43}, {"member": "(+1/0)", "HSE06": 0.48, "DD-r²SCAN": 0.48, "HISS": 0.55, "r²SCAN": 0.41}], "agreement": {"margin": 0.03, "all methods": {"on_each_member's_sign": {"disagree": 0}, "on_each_pair's_order": {"agree": 0, "disagree": 0}}, "DD-r²SCAN against HSE06": {"on_each_member's_sign": {"disagree": 0}, "on_each_pair's_order": {"disagree": 0}, "mean_difference": -0.01, "mean_absolute_difference_as_percent_of_the_mean_size": 1.9, "mean_absolute_difference_in_changes_between_members_as_percent_of_their_mean_size": 22.2}, "HISS against HSE06": {"on_each_member's_sign": {"disagree": 0}, "on_each_pair's_order": {"disagree": 0}, "mean_difference": 0.095, "mean_absolute_difference_as_percent_of_the_mean_size": 18.1, "mean_absolute_difference_in_changes_between_members_as_percent_of_their_mean_size": 55.6}, "r²SCAN against HSE06": {"on_each_member's_sign": {"disagree": 0}, "on_each_pair's_order": {"agree": 0, "disagree": 0}, "mean_difference": -0.105, "mean_absolute_difference_as_percent_of_the_mean_size": 20.0, "mean_absolute_difference_in_changes_between_members_as_percent_of_their_mean_size": 77.8}}}, {"quantity": "the classical barrier to capturing an electron, in eV, where the level is in the gap and the curves give one under 2.5", "methods_and_checks": ["DFT, in supercells of 120 to 224 sites, with the screened hybrid HSE06, r²SCAN with 1/ε∞ of exact exchange (DD-r²SCAN), the middle-range hybrid HISS and plain r²SCAN. Each has its own band edges and its own curves, along the line between the two charges' minima. A small v is a vacancy. These missed their lab check: half of 16 in HSE06 were 0.12 to 2.3 eV where the measured activation energy is under 0.09, so a high one doesn't show that the real capture is slow."], "members": [{"member": "(+2/+1)", "note": "HSE06's, DD-r²SCAN's, HISS's and r²SCAN's rest on an extended curve."}, {"member": "(+1/0)"}]}, {"quantity": "the classical barrier to capturing a hole, in eV, where the level is in the gap and the curves give one under 2.5", "methods_and_checks": ["DFT, in supercells of 120 to 224 sites, with the screened hybrid HSE06, r²SCAN with 1/ε∞ of exact exchange (DD-r²SCAN), the middle-range hybrid HISS and plain r²SCAN. Each has its own band edges and its own curves, along the line between the two charges' minima. A small v is a vacancy. These missed their lab check: half of 16 in HSE06 were 0.12 to 2.3 eV where the measured activation energy is under 0.09, so a high one doesn't show that the real capture is slow."], "members": [{"member": "(+2/+1)", "HSE06": 0.02, "DD-r²SCAN": 0.0, "HISS": 0.01, "r²SCAN": 0.08}, {"member": "(+1/0)", "note": "HSE06's, HISS's and r²SCAN's rest on an extended curve.", "HSE06": 0.05, "HISS": 0.07, "r²SCAN": 0.01}]}]}